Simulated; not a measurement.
{"formula": "CoSc7Cl12", "space_group": "R-3", "property": "Seebeck coefficient against doping and temperature", "of": {"carriers": "holes"}, "method": {"name": "Boltzmann equation at a constant relaxation time, on r²SCAN's bands with spin–orbit coupling", "program": "The DFT code and BoltzTraP2 26.3.1", "known_error": "In our tests on 18 doped crystals with gaps under 1 eV in r²SCAN, it missed 76 measured coefficients by 24 μV/K in the median, and nine in ten by under 100."}, "notes": ["BoltzTraP2 interpolated the bands from 93 k-points that symmetry leaves distinct, and misses further points near the edges by about 2 meV.", "The undoped values hang on the gap, and the coefficient above all on the assumption that electrons and holes have the same relaxation time.", "Each mass is that of one parabolic band with as many holes and the same conductivity or Seebeck coefficient. Those are of the holes alone, and count the undoped crystal's own among them.", "The values without an axis are for grains of all orientations side by side.", "While one sign of carrier conducts, the coefficient depends on how the relaxation time changes with energy, and not on its length. The second set of values has scattering in proportion to the density of states, which in doped crystals missed measurements by more, nearly always falling short, and sometimes had the wrong sign.", "Doping only moves the Fermi level in the static crystal's bands, which is crude at 10²¹ per cm³. Phonon drag and polarons are left out, and whether the crystal can be so doped or so heated isn't calculated."], "caution": "Some of these results are doubtful; see the notes after them.", "structure": {"cell": {"a": 13.233, "c": 9.245}, "sites": [["Co", "3a", 0, 0, 0], ["Sc", "3b", 0, 0, 0.5], ["Sc", "18f", 0.0433, 0.1657, 0.8555], ["Cl", "18f", 0.0215, 0.5857, 0.6557], ["Cl", "18f", 0.047, 0.17, 0.338]], "relaxed_in": "r²SCAN", "starting_structure": "a calculated one from the Materials Project"}, "values": {"net_doping_per_cm3": [1e+18, 1e+19, 1e+20, 1e+21], "seebeck_coefficient_microvolt_per_K": {"300 K": [356, 393, 329, 140], "600 K": [212, 213, 223, 178], "900 K": [162, 162, 164, 155]}, "seebeck_coefficient_with_scattering_by_density_of_states_microvolt_per_K": {"300 K": [392, 395, 289, 114], "600 K": [252, 252, 252, 190], "900 K": [208, 208, 207, 184]}, "seebeck_coefficient_by_axis_microvolt_per_K": {"a": {"300 K": [418, 431, 335, 143], "600 K": [266, 266, 262, 184], "900 K": [210, 210, 207, 173]}, "c": {"300 K": [230, 309, 316, 132], "600 K": [102, 105, 133, 161], "900 K": [65, 65, 72, 109]}}, "conductivity_over_relaxation_time_1e18_per_ohm_m_s": {"300 K": [0.11, 0.14, 0.69, 5.7], "600 K": [1.2, 1.3, 1.4, 4.1], "900 K": [2.7, 2.7, 2.8, 4.3]}, "conductivity_over_relaxation_time_by_axis_1e18_per_ohm_m_s": {"a": {"300 K": [0.11, 0.15, 0.74, 6.2], "600 K": [1.3, 1.3, 1.5, 4.5], "900 K": [2.7, 2.7, 2.9, 4.6]}, "c": {"300 K": [0.11, 0.13, 0.59, 4.6], "600 K": [1.2, 1.2, 1.3, 3.3], "900 K": [2.7, 2.7, 2.7, 3.5]}}, "undoped_seebeck_coefficient_microvolt_per_K": {"300 K": 346, "600 K": 212, "900 K": 162}, "undoped_seebeck_coefficient_with_scattering_by_density_of_states_microvolt_per_K": {"300 K": 388, "600 K": 252, "900 K": 208}, "undoped_seebeck_coefficient_by_axis_microvolt_per_K": {"a": {"300 K": 412, "600 K": 266, "900 K": 210}, "c": {"300 K": 214, "600 K": 102, "900 K": 65}}, "undoped_conductivity_over_relaxation_time_1e18_per_ohm_m_s": {"300 K": 0.11, "600 K": 1.2, "900 K": 2.7}, "undoped_conductivity_over_relaxation_time_by_axis_1e18_per_ohm_m_s": {"a": {"300 K": 0.11, "600 K": 1.3, "900 K": 2.7}, "c": {"300 K": 0.11, "600 K": 1.2, "900 K": 2.7}}, "undoped_carriers_of_each_sign_per_cm3": {"300 K": 1.3e+19, "600 K": 2.5e+20, "900 K": 7.4e+20}, "fermi_level_below_the_valence_band_top_eV": {"300 K": [-0.1, -0.09, -0.05, 0.02], "600 K": [-0.1, -0.1, -0.09, -0.02], "900 K": [-0.1, -0.1, -0.09, -0.04]}, "conductivity_mass_in_electron_masses": {"300 K": [4.1, 4.1, 4.2, 5.0], "600 K": [6.7, 6.7, 6.7, 7.3], "900 K": [9.1, 9.1, 9.1, 9.6]}, "seebeck_mass_in_electron_masses": {"300 K": [6.2, 6.2, 6.2, 5.6], "600 K": [4.7, 4.7, 4.6, 4.3], "900 K": [3.5, 3.5, 3.5, 3.3]}, "highest_power_factor_over_relaxation_time_1e10_W_per_m_K2_s": {"300 K": 12, "600 K": 13, "900 K": 10}, "doping_at_that_power_factor_per_cm3": {"300 K": 6e+20, "600 K": 1e+21, "900 K": 1e+21}, "seebeck_coefficient_at_that_power_factor_microvolt_per_K": {"300 K": 188, "600 K": 178, "900 K": 155}, "gap_of_these_bands_eV": 0.23}, "ground_state": {"method": "r²SCAN", "program": "dft", "energy_above_hull_meV_per_atom": 0, "magnetic_order": "none"}, "notes_on_the_results": {"notes": ["The undoped crystal's own electrons and holes change the coefficient by 10 μV/K or more up to 10¹⁹ per cm³ at 300 K, up to 10²¹ at 600 K and up to 10²¹ at 900 K, and the second set's often at heavier doping and lower temperature too. Those values hang on the gap, and on giving electrons and holes the same relaxation time. r²SCAN usually makes a gap too narrow. HSE06 gives these bands a gap of 0.65 eV.", "The bands have a gap of 0.23 eV, against a gap of 0.23 eV without spin–orbit coupling.", "Within 0.3 eV of their top, the valence bands have maxima at Γ (one valley), at Γ (one valley, 0.02 eV lower) and at the zone-boundary point k = (0.5, 0.5, 0) (one valley, 0.09 eV lower). Here k is in the reciprocal axes of the conventional cell. Valleys with a barrier of under 15 meV between them count as one.", "The highest power factor is sought among the dopings of 10¹⁷ to 10²¹ per cm³ that give the coefficient the carriers' own sign, and leave the Fermi level within 0.5 eV of the gap. At 600 and 900 K it is still rising at one of those limits.", "The remaining notes are on the crystal's structure and ground state.", "In r²SCAN, a gap as narrow as this crystal's is often half the real one, or less."]}, "run_times": {"this_property": ["r²SCAN+SOC single point with band energies, 2 runs (20 atoms, 54 k-points): 27 s (bands at 19 k-points) and 81 s (bands at 110 k-points) on 16 vCPUs (AMD EPYC).", "BoltzTraP2, band interpolation and Boltzmann transport (20 atoms, 8 bands, 93 irreducible k-points): 4 s on 4 vCPUs (AMD EPYC).", "BoltzTraP2, band interpolation and search for valleys (20 atoms, 8 bands, 93 irreducible k-points): 2 s on 4 vCPUs (AMD EPYC).", "Together these used 29 vCPU-minutes."]}}